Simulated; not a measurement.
{"film": "amorphous InGaZnO₄ (cooled at 270 K/ps)", "defect": "one added H", "method": "Plane-wave PAW DFT in VASP 6.6.1, with the potentials In_d, Ga_d_GW, Zn, O and H, at 450 eV, in a periodic amorphous cell of about 72 metal atoms, made self-consistent at the one k-point (¼, ¼, ¼). Each run begins with a rough one in PBEsol, which in a charged cell gives a BRMIX warning, as it starts from neutral atoms. Every run is a single point at a structure that r²SCAN relaxed in our DFT code, in a cell that a learned potential had quenched. A defect's structure is a minimum from a search about one site. It needn't be the lowest there, nor its charge the stable one. The cell has one defect for about 100 O, and a uniform background cancels any charge. Its O are matched to the perfect film's by the least movement, which also names any vacant site, and a distance from the defect is from the nearest of that site and its H. r²SCAN and LAK are meta-GGAs, and HSE06 is a screened hybrid. A shift is a core electron's binding energy, as XPS sees it, less its element's mean in the perfect cell. An initial-state shift has no hole, and is that of the depth of r²SCAN's 1s level, for the metals too. A shift with the hole comes from the cost in total energy of taking an electron from one atom's O 1s, In 3d, Ga 2p or Zn 2p shell and out of the cell, while the valence electrons relax, without spin, and the atoms and the other core electrons are held. That cost less the 1s level's depth is set against its mean over eight O, or two atoms of that metal, drawn at random from the perfect cell, and the difference is added to the initial-state shift. A defect's cell is aligned with the perfect one on the levels of the half of the atoms that lie furthest from the defect. The atoms described are any hydroxyl's O, the nearest metal to any H on metal and, where electrons are trapped, the nearby metal or pair of metals whose spheres gain most s electrons in r²SCAN. Beside an H, those must also match the metals that hold the electrons in our DFT code. If that leaves no O or no metal, the most changed one is added, which is that within 4 Å whose 1s level the defect moves most, up or down. In, Ga and Zn count as bonded to O within 2.65, 2.35 and 2.5 Å, and to H within 2.45, 2.2 and 2.25, and H to O within 1.3.", "film's_making": "The film is modelled by 8 cubic, periodic and stoichiometric cells of 168 atoms, with no surface and no hydrogen of their own. A learned potential cooled each from a melt, at 270 K/ps from 1,900 to 700 K, at no pressure. r²SCAN relaxed the cells to zero pressure, though a cube keeps a shear stress of about 1 GPa, and aged them: it put a vacancy (neutral, and +2) or a proton at each O, or a hydride beside each metal atom, relaxed, undid that and relaxed again, and kept any form that was over 0.04 eV lower with no O–O or metal–metal bond. A wider search can still find lower ones. A sputtered or ALD film isn't made so, and its structure may differ.", "known_errors": "An initial-state shift can have the wrong sign beside a defect: in our first 450 or so defects, r²SCAN's hole added 0.4 to 1.0 eV at a hydroxyl, and took 0.3 to 1.0 eV from a metal with trapped electrons, 0.2 ± 0.1 from a hydride's metal and 0.1 ± 0.2 from an O beside a vacancy. Beside a charged defect that was alone, with no free carriers, the shifts would be roughly 0.2 eV higher for each positive charge and lower for each negative one, which can be 100% of them, and that isn't added. The few drawn atoms leave the zero of the shifts with a hole unsure by about 0.04 eV, or 8% of a shift of 0.5 eV. In five defects' cells, a cutoff of 600 eV or four k-points moved r²SCAN's shifts by at most 0.01 eV, or 2% of their mean size. Between gases, such shifts were within about 5% of those of PySCF with all electrons, though each metal had only two or three gases. No larger cell was tried, and no second code has repeated a film.", "lab_check": "Against hydroxyls' measured O 1s shifts in eight crystalline hydroxides and oxyhydroxides, r²SCAN's were 14% (0.16 eV) off on average, mostly too small, which passes our bar of 25%. LAK's and HSE06's were 12% off. In amorphous InGaZnO₄, ZnGa₂O₄ and ZnAl₂O₄, seven separations of O 1s from a metal's line, less the same in that metal's own oxide, were 92% (0.23 eV) off in r²SCAN, which misses that bar, though the sources themselves scatter by 0.1 to 0.3 eV. The shifts of metal–metal bonds in GaSe and InSe had the right sign and were 33% too small, but are too few for a test. No shift at a vacancy or a hydride was checked.", "series": "XPS shifts: added H atoms in amorphous InGaZnO₄ (cooled at 270 K/ps)", "cell": {"name": "cell 6, site 118", "atoms_with_no_defect": "In24 Ga24 Zn24 O96", "side_Å": 12.91, "film's_density_g/cm³": 5.75}, "charge": "−1", "hydrogen_is": "H on metal", "atoms_within_4_Å_of_the_defect_or_described_below,_by_their_numbers_in_this_cell,_xyz_in_Å": "H 168: 0.00 0.00 0.00; In 17: -1.86 0.19 0.30; In 1: 1.34 -0.25 1.37; O 138: 2.37 0.17 -0.46; O 127: -0.85 -0.54 2.23; O 147: -1.74 0.03 -1.97; Zn 61: -0.54 -1.30 -2.49; O 118: -2.17 -2.05 0.25; O 166: -1.67 2.12 1.45; Ga 27: -1.15 -2.34 1.73; O 167: 1.35 1.58 2.50; O 82: 0.37 -2.89 -1.66; O 90: 0.61 -2.88 1.69; O 97: -1.00 3.03 -1.51; Zn 54: -0.06 3.16 2.00; Zn 70: 1.21 -3.55 -0.02; Ga 40: 3.34 -1.10 -1.40; O 111: 1.69 2.45 -2.51; O 120: 3.07 -2.44 -0.17; O 164: -3.92 0.28 -0.19; O 165: 3.00 -0.85 2.49", "about_this_form": ["This form came from a search for H on metal, which usually isn't the lowest at this charge: in r²SCAN a hydroxyl beside a metal–metal bond is often lower."], "atoms": [{"line": "O 1s of atom 127", "is": "the most changed O within 4 Å", "neighbours_(and_how_many_O_each_metal_has)": "Ga at 1.89 Å (4 O), In at 2.15 Å (6 O), In at 2.30 Å (5 O), In at 2.37 Å (4 O)", "from_the_defect_Å": 2.45, "in_the_perfect_film": "Ga at 1.90 Å (4 O), In at 2.11 Å (5 O), In at 2.23 Å (6 O), In at 2.46 Å (6 O)", "moved_from_there_Å": 0.46, "initial-state_shift_in_r²SCAN_eV": -0.09, "of_which_the_change_from_the_perfect_film_eV": -0.47, "shift_with_the_hole_eV": {"r²SCAN": -0.32, "LAK": -0.34, "HSE06": -0.31}}, {"line": "In 3d of atom 17", "is": "the nearest metal to an H on metal", "neighbours": "O at 2.12, 2.25, 2.26, 2.28 and 2.30 Å; H at 1.90 Å; nearest metal Ga at 2.99 Å", "from_the_defect_Å": 1.9, "in_the_perfect_film": "O at 2.07, 2.11, 2.18, 2.22 and 2.32 Å; nearest metal Ga at 3.04 Å", "moved_from_there_Å": 0.18, "initial-state_shift_in_r²SCAN_eV": 0.37, "of_which_the_change_from_the_perfect_film_eV": -0.2, "shift_with_the_hole_eV": {"r²SCAN": 0.21, "LAK": 0.21, "HSE06": 0.2}}], "other_atoms_within_4_Å": {"columns": "the atom (and its neighbours), its distance from the defect in Å, its initial-state shift in r²SCAN, and the change in that from the perfect film, in eV", "rows": ["In 1 (4 O and 1 H, was 6 O) 1.93 0.39 0.20", "O 138 (In2Ga) 2.42 -0.52 -0.38", "O 147 (In3Zn) 2.63 0.11 -0.32", "Zn 61 (3 O) 2.86 0.54 -0.16", "O 118 (In2Ga) 2.99 0.04 -0.17", "O 166 (InZn3) 3.06 0.25 -0.15", "Ga 27 (4 O) 3.13 0.09 -0.29", "O 167 (InGaZn2) 3.25 0.11 0.20", "O 82 (InZn3) 3.35 -0.14 -0.09", "O 90 (InGaZn, was In2GaZn) 3.40 -0.10 -0.25", "O 97 (InGaZn) 3.53 -0.17 -0.12", "Zn 54 (4 O) 3.74 0.31 0.03", "Zn 70 (4 O) 3.75 -0.12 0.07", "Ga 40 (4 O) 3.79 -0.19 -0.10", "O 111 (InGaZn) 3.90 -0.20 -0.19", "O 120 (In2GaZn) 3.93 -0.14 -0.07", "O 164 (In2Zn2) 3.94 -0.15 -0.16", "O 165 (In2Zn) 3.99 -0.30 0.11"]}, "initial-state_shifts_in_r²SCAN_of_the_cell's_96_O": {"mean_change_from_the_perfect_film_of_the_13_within_4_Å_eV": -0.16, "greatest_eV": {"here": 0.82, "at_the_same_sites_in_the_perfect_film": 0.85}, "number_over_+0.8_eV": {"here": 1, "at_the_same_sites_in_the_perfect_film": 1}}, "rough_addition_to_the_shifts_beside_the_defect_if_it_were_alone,_with_no_background_or_free_carriers,_as_a_point_charge_in_the_film's_calculated_static_permittivity_eV": -0.21, "mean_seconds_for_one_hole_on_16_vCPUs,_with_the_last_two_starting_from_r²SCAN's_orbitals": {"the start in PBEsol": 275, "r²SCAN": 431, "LAK": 422, "HSE06": 2548}, "run_times": ["r²SCAN ground state, with core levels and field gradients, in VASP, 2 runs (168 to 169 atoms): 670 to 1,192 s each on 16 vCPUs (AMD EPYC, Intel Xeon).", "single points with a core hole in r²SCAN, then LAK, then HSE06, in VASP, 2 runs (169 atoms): 3,523 to 3,831 s each on 16 vCPUs (Intel Xeon).", "LAK ground state, with core levels and field gradients, in VASP (169 atoms): 699 s on 16 vCPUs (Intel Xeon).", "HSE06 ground state, with core levels and field gradients, in VASP (169 atoms): 3,083 s on 16 vCPUs (Intel Xeon)."]}